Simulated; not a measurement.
{"formula": "CoC2O4·4H2O", "space_group": "P-1", "property": "magnetic ground state among collinear orders", "method": {"name": "r²SCAN+U+rVV10 (U = 2.3 eV on Co)", "program": "dft", "known_error": "On oxides and halides with a U in our tests, it told rightly whether a magnet has a net moment or is an antiferromagnet in 158 of 184, missed measured ordered moments by 0.3 μB on average, and gave an order to 10 of 11 that really have none. Its competing phases and elements may have used one too. Put on one zero, their energies agreed within 0.13 meV per atom in nine of ten, but about one magnetic run in fifty ended in another state."}, "notes": ["The moments are spins alone, and a site's is that within a sphere whose radius is about 0.4 of its atom's shortest bond.", "A label such as Co1 counts that element's sites, in the structure's order.", "In our tests on oxides, the gap in r²SCAN with a U missed measured ones by 0.5 eV on average, and was about as often too wide as too narrow."], "caution": "Some of these results are doubtful; see the notes after them.", "values": {"magnetic_order": "antiferromagnetic", "kind_of_order_is_decided_in_this_method": true, "net_moment_μB_per_formula_unit": 0.0, "site_moments_μB": {"Co1": [2.61, -2.61], "Co2": [2.62, -2.62]}, "list_of_orders": [{"order": "the ground state's order (spins opposed in all of the Co1–Co2 pairs at 5.34 Å, all of the Co2–Co2 pairs at 5.44 Å and all of the Co1–Co1 pairs at 5.99 Å)", "energy_meV_per_magnetic_atom": -6.4}, {"order": "spins opposed in all of the Co1–Co2 pairs at 5.34 Å, all of the Co2–Co2 pairs at 5.44 Å and none of the Co1–Co1 pairs at 5.99 Å", "energy_meV_per_magnetic_atom": -6.4}, {"order": "spins opposed in none of the Co1–Co2 pairs at 5.34 Å, all of the Co2–Co2 pairs at 5.44 Å and all of the Co1–Co1 pairs at 5.99 Å", "energy_meV_per_magnetic_atom": -6.4}, {"order": "parallel spins", "energy_meV_per_magnetic_atom": 0}]}, "structure": {"cell": {"a": 5.989, "b": 8.63, "c": 10.998, "alpha": 68.26, "beta": 80.62, "gamma": 72.47}, "sites": [["Co", "1a", 0, 0, 0], ["Co", "2i", 0.0158, 0.3549, 0.3162], ["H", "2i", 0.2329, 0.5589, 0.1293], ["H", "2i", 0.3153, 0.8207, 0.601], ["H", "2i", 0.3035, 0.7785, 0.2826], ["H", "2i", 0.3135, 0.4023, 0.933], ["H", "2i", 0.3108, 0.0516, 0.8001], ["H", "2i", 0.3072, 0.0952, 0.5898], ["H", "2i", 0.3326, 0.5242, 0.2622], ["H", "2i", 0.3159, 0.7238, 0.4996], ["H", "2i", 0.3448, 0.1427, 0.9002], ["H", "2i", 0.4627, 0.3552, 0.6591], ["H", "2i", 0.4701, 0.7457, -0.0019], ["H", "2i", 0.4695, 0.0432, 0.3402], ["C", "2i", 0.061, 0.735, 0.8927], ["C", "2i", 0.0913, 0.4185, 0.5385], ["C", "2i", 0.1058, 0.1025, 0.1964], ["O", "2i", 0.1158, 0.6027, 0.8611], ["O", "2i", 0.1309, 0.7475, 0.9898], ["O", "2i", 0.1512, 0.4152, 0.6435], ["O", "2i", 0.1579, 0.9679, 0.1675], ["O", "2i", 0.1667, 0.3005, 0.4896], ["O", "2i", 0.1752, 0.1169, 0.2926], ["O", "2i", 0.2761, 0.7247, 0.5894], ["O", "2i", 0.2845, 0.4675, 0.2122], ["O", "2i", 0.2917, 0.0503, 0.8902], ["O", "2i", 0.3612, 0.9799, 0.6553], ["O", "2i", 0.3665, 0.6675, 0.3513], ["O", "2i", 0.3814, 0.2774, 0.9663]], "relaxed_in": "r²SCAN+U+rVV10 (U = 2.3 eV on Co)", "starting_structure": "a calculated one from the Materials Project"}, "ground_state": {"method": "r²SCAN+U+rVV10", "program": "dft", "energy_above_hull_meV_per_atom": 29}, "notes_on_the_results": {"notes": ["By their coarse meshes of k-points, the list's energies can be several meV off.", "Spins are opposed in all of the Co1–Co2 pairs at 5.34 Å and in all of the Co2–Co2 pairs at 5.44 Å. The spins form alternating (101) layers, 1.7 Å apart.", "This is the lowest state found from 23 collinear starts. The list's distances and energies, per Co, are from rougher runs with fewer k-points, on the structure relaxed from parallel spins. With the two compared states relaxed and with the full k-points, this state lies 6.5 meV per Co below parallel spins. The list leaves out further states, from −6.4 up.", "The electrons with a U may settle in several states, and this is the lowest that a search found in this cell."]}}